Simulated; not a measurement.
{"formula": "Ti4InGa5", "space_group": "P4/m", "property": "relaxed structure and formation energy", "method": {"name": "r²SCAN", "program": "dft", "known_error": "On alloys and other crystals with few anions or none in our tests, it missed measured formation enthalpies by 0.05 eV per atom and volumes by 1.5% on average. Its competing phases and elements may have used any of our builds. Put on one zero, their energies agreed within 0.13 meV per atom in nine of ten, but about one magnetic run in fifty ended in another state."}, "notes": ["A learned potential took the relaxation's first steps, and DFT finished it. No distortion of lower symmetry was looked for, except any that an order of spins or orbitals brings, so the crystal may be unstable against one.", "The hull is built from a list of measured and predicted phases of these elements, in the same method. Most of those were relaxed by a learned potential and then loosely by DFT, which in a few left the potential's cell as it was.", "In our tests the cohesive energies of 22 transition metals missed by 0.4 eV per atom on average, and a compound carries its elements' errors in proportion.", "The states at the Fermi level are averaged over about 0.1 eV.", "A label such as Ga1 counts that element's sites, in the structure's order.", "The formation energy is relative to ω-Ti (lower in r²SCAN than its usual form), tetragonal In and α-Ga.", "Our list of phases has no other structure of this formula, so none was compared."], "values": {"formation_energy_eV_per_atom": -0.45, "energy_above_hull_meV_per_atom": 25, "cohesive_energy_eV_per_atom": 3.98, "band_gap_eV": 0.0, "states_at_fermi_level_per_eV_per_atom": 0.54, "unenhanced_sommerfeld_coefficient_mJ_per_K2_per_mol_of_atoms": 1.28, "density_g_per_cm3": 6.72, "volume_Å3_per_atom": 16.19, "magnetic_order": "none", "dimensions_of_bonding": 3, "is_polar": false, "nearest_neighbours_Å": {"Ti–Ga": 2.62, "Ga–Ga": 2.66, "In–Ga": 2.8}, "neighbours": {"Ti": "7 Ga at 2.62 to 2.90 Å, 3 Ti (1 at 2.92 and 2 at 3.04 Å) and 2 In at 2.94 Å [cuboctahedron]", "In": "4 Ga at 2.80 Å and 8 Ti at 2.94 Å [cuboctahedron]", "Ga1": "4 Ti at 2.62 Å and 8 Ga at 2.90 Å [cuboctahedron]", "Ga2": "5 Ga (1 at 2.66, 2 at 2.90 and 2 at 2.96 Å), 6 Ti (2 at 2.73, 2 at 2.76 and 2 at 2.90 Å) and 1 In at 2.80 Å [cuboctahedron]"}, "lowest_mixture_of_other_formulas": [{"formula": "Ti2Ga3", "space_group": "P4/m", "share_of_atoms": 0.7, "formation_energy_eV_per_atom": -0.507, "structure_is_from": "the Materials Project"}, {"formula": "TiGa", "space_group": "P4/mmm", "share_of_atoms": 0.16, "formation_energy_eV_per_atom": -0.527, "structure_is_from": "the Materials Project"}, {"formula": "Ti2In5", "space_group": "P4/mbm", "share_of_atoms": 0.14, "formation_energy_eV_per_atom": -0.251, "structure_is_from": "the Materials Project"}], "energy_above_that_mixture_meV_per_atom": 25}, "structure": {"cell": {"a": 6.344, "c": 4.023}, "sites": [["Ti", "4j", 0.132, 0.3117, 0], ["In", "1b", 0, 0, 0.5], ["Ga", "1c", 0.5, 0.5, 0], ["Ga", "4k", 0.1853, 0.5985, 0.5]], "relaxed_in": "r²SCAN", "before_relaxation": {"source": "a calculated one from the Open Quantum Materials Database", "space_group": "P4/m", "cell": {"a": 6.377, "c": 4.028}, "sites": [["Ti", "4j", 0.1306, 0.3121, 0], ["In", "1b", 0, 0, 0.5], ["Ga", "1c", 0.5, 0.5, 0], ["Ga", "4k", 0.1854, 0.5989, 0.5]]}}, "notes_on_the_results": {"notes": ["No lower state came from starting with parallel or opposed spins."]}, "run_times": {"relaxation_and_ground_state": ["The learned potential PET-MAD, first guess at the structure, which DFT may not use (10 atoms): 19 s on 4 vCPUs (AMD EPYC).", "r²SCAN single point, 6 runs (10 atoms): from 7 s (192 k-points, light settings) to 15 s (192 k-points, spin-polarised, light settings) on 4 vCPUs (AMD EPYC), summing to 75 s.", "r²SCAN single point, 5 runs (spin-polarised, light settings): from 8 s (20 atoms, 96 k-points) to 13 s (10 atoms, 192 k-points) on 16 vCPUs (AMD EPYC), summing to 48 s.", "r²SCAN relaxation (10 atoms, 216 k-points, 5 steps): 10 s on 16 vCPUs (AMD EPYC).", "r²SCAN single point with band energies (10 atoms, 252 k-points, bands at 188 k-points): 7 s on 16 vCPUs (AMD EPYC).", "Together these used 24 vCPU-minutes."]}}